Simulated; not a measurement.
{"formula": "PdAgZn2", "space_group": "P4/mmm", "property": "orbital make-up of the electronic states", "method": {"name": "r²SCAN, with Löwdin's projections of the states", "program": "our DFT code", "known_error": "In our tests on 61 crystals, our DFT code and VASP agreed within 0.05 eV on a centre and 1 point on a share nine times in ten, but another choice of orbitals often changes a share by 10 to 60% of itself, and typically moves a centre by 0.1 eV, or by 0.3 for an early metal's d and 0.7 for a metal's p."}, "notes": ["Our DFT code projects the states on free atoms' orbitals, made orthogonal by Löwdin's method, and our own script averages over energy, so counts and shares are approximate.", "A shell's centre is the mean energy of the middle 80% of its filled states, over all its element's atoms, and its marks are the means around their 10% and 90% points. Its count includes its share of the bonds, so a formally empty shell has one too.", "In our tests against measurement (in arXiv:1505.05245 and arXiv:2007.11150), r²SCAN put the d states of Zn and Cd 1.6 to 3.2 eV too high.", "Energies are from the Fermi level, and states are counted down to −12 eV, or −17 for Zn 3d. A shell may have gaps between its marks, so its centre is a mean and needn't be a level. Weight in a distant band can pull a mark far out, and the centre too.", "Densities of states are of both spins, and are converged to about 5%, except beside narrow peaks and in dips. Those at the Fermi level are averaged over about 0.1 eV, so beside a steep edge they take in its tail."], "caution": "Some of these results are doubtful; see the notes after them.", "structure": {"cell": {"a": 3.067, "c": 6.27}, "sites": [["Pd", "1a", 0, 0, 0], ["Ag", "1b", 0, 0, 0.5], ["Zn", "2h", 0.5, 0.5, 0.2341]], "relaxed_in": "r²SCAN", "starting_structure": "a calculated one from the Alexandria database"}, "values": {"filled_shells": {"Pd 4d": {"electrons_per_atom": 9.6, "centre_eV": -3.31, "lower_mark_eV": -5.5, "upper_mark_eV": -2.0}, "Ag 4d": {"electrons_per_atom": 9.9, "centre_eV": -5.39, "lower_mark_eV": -6.9, "upper_mark_eV": -4.3}, "Zn 3d": {"electrons_per_atom": 10.0, "centre_eV": -7.64, "lower_mark_eV": -8.0, "upper_mark_eV": -6.8}}, "states_at_the_fermi_level_per_eV_per_atom": 0.3, "mean_states_per_eV_per_atom_in_ranges_from_the_fermi_level": {"−1.5 to 0 eV": 0.31, "−0.3 to 0 eV": 0.32, "0 to 0.3 eV": 0.29, "0 to 1.5 eV": 0.26}, "shares_at_the_fermi_level_percent": {"Pd 4d": 18, "Ag 4d": 3, "Zn 3d": 1, "the rest": 78}, "states_at_the_fermi_level_per_eV_per_atom_of_its_element": {"Pd 4d": 0.22, "Ag 4d": 0.041, "Zn 3d": 0.006}}, "ground_state": {"method": "r²SCAN", "program": "our DFT code", "energy_above_hull_meV_per_atom": 33, "magnetic_order": "none"}, "notes_on_the_results": {"notes": ["Within 1.5 eV of the Fermi level the density of states, per eV and atom and averaged over about 0.1 eV, is highest (0.35) at −0.40 eV. Within 1.5 eV of the Fermi level it is lowest (0.21) at the upper end of that range.", "The rest of the states lies in shells that aren't named, such as most elements' outer s, or in no orbital, as between the atoms. At the Fermi level it is so large that the named shells are a poor description. Most metals' empty p shells aren't projected on, so their neighbours' counts and shares take in part of that weight."]}, "run_times": {"this_property": ["Our DFT code, r²SCAN single point with density of states (4 atoms, 864 k-points, 4,851-point k-mesh for the density of states): 22 s on 4 vCPUs (AMD EPYC)."]}}